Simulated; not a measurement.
{"formula": "TlCdCo2Cl8", "space_group": "P-1", "property": "relaxed structure and formation energy", "method": {"name": "r²SCAN+U+rVV10 (U = 2.3 eV on Co)", "program": "our DFT code", "known_error": "On oxides and halides with a U in our tests, it missed measured formation enthalpies by 0.03 eV per atom and volumes by 2% on average. Its competing phases and elements may have used any of our builds. Put on one zero, their energies agreed within 0.13 meV per atom in nine of ten, but about one magnetic run in fifty ended in another state."}, "notes": ["A learned potential took the relaxation's first steps, and DFT finished it. No distortion of lower symmetry was looked for, except any that an order of spins or orbitals brings, so the crystal may be unstable against one.", "The values with spin–orbit coupling rest on a further run, with no atom moved and the spins started along c. All the others leave it out. In our tests on six compounds, our DFT code and VASP differed by 0.01 eV per atom on average in the coupling's effect on the formation energy.", "The hull is built from a list of measured and predicted phases of these elements, in the same method. Most of those were relaxed by a learned potential and then loosely by DFT, which in a few left the potential's cell as it was.", "The energies of the metals with a U, and of O₂, F₂ and Cl₂, each have a shift that is fitted to measured formation enthalpies.", "A label such as Cl1 counts that element's sites, in the structure's order.", "The formation energy is relative to hcp Tl, hcp Cd, Co's fitted energy and Cl₂'s fitted energy.", "Our list of phases has no other structure of this formula, so none was compared.", "Its gap is called direct or indirect in the zone of the magnetic cell, which is twice as large as the crystal's primitive cell and folds its bands.", "In our tests on five chlorides and bromides, the gap in r²SCAN with a U was up to 1.5 eV too narrow.", "r²SCAN+U+rVV10 can choose the wrong magnetic order, or give one to a crystal that really has none."], "caution": "Some of these results are doubtful; see the notes after them.", "structure": {"cell": {"a": 6.212, "b": 6.274, "c": 9.422, "alpha": 71.56, "beta": 72.24, "gamma": 60.49}, "sites": [["Tl", "1a", 0, 0, 0], ["Cd", "1h", 0.5, 0.5, 0.5], ["Co", "2i", 0.2513, 0.2435, 0.2514], ["Cl", "2i", 0.1125, 0.7858, 0.676], ["Cl", "2i", 0.2066, 0.575, 0.3223], ["Cl", "2i", 0.3483, 0.3058, 0.0015], ["Cl", "2i", 0.4278, 0.1136, 0.6676]], "relaxed_in": "r²SCAN+U+rVV10 (U = 2.3 eV on Co)", "before_relaxation": {"source": "a calculated one from the Alexandria database", "space_group": "R-3", "cell": {"a": 6.389, "c": 27.896}, "sites": [["Tl", "3a", 0, 0, 0], ["Cd", "3b", 0, 0, 0.5], ["Co", "6c", 0, 0, 0.2474], ["Cl", "6c", 0, 0, 0.3255], ["Cl", "18f", 0.0016, 0.3389, 0.5567]]}}, "values": {"formation_energy_eV_per_atom": -0.986, "energy_above_hull_meV_per_atom": 129, "band_gap_eV": 0.07, "gap_is_direct": false, "least_direct_gap_eV": 0.1, "density_g_per_cm3": 4.0, "volume_Å3_per_atom": 24.85, "magnetic_order": "antiferromagnetic", "kind_of_order_is_decided_in_this_method": false, "net_moment_μB_per_formula_unit": 0.0, "formation_energy_with_spin_orbit_eV_per_atom": -0.969, "band_gap_with_spin_orbit_eV": 0.07, "dimensions_of_bonding": 3, "is_polar": false, "nearest_neighbours_Å": {"Co–Cl": 2.2, "Cd–Cl": 2.61, "Tl–Cl": 3.44}, "neighbours": {"Tl": "12 Cl at 3.44 to 3.79 Å [TlCl₁₂ cuboctahedron]", "Cd": "6 Cl (2 at 2.61, 2 at 2.62 and 2 at 2.64 Å) [CdCl₆ octahedron]", "Co": "4 Cl (1 at 2.20, 2 at 2.24 and 1 at 2.25 Å) [CoCl₄ tetrahedron, angles 105 to 113°]", "Cl1, Cl2 and Cl4": "1 Co at 2.24 to 2.25 Å, 1 Cd at 2.61 to 2.64 Å (Co–Cl–Cd 118 to 122°) and 1 Tl at 3.44 to 3.57 Å", "Cl3": "1 Co at 2.20 Å and 3 Tl (1 at 3.52, 1 at 3.53 and 1 at 3.79 Å)"}, "lowest_mixture_of_other_formulas": [{"formula": "CoCl2", "space_group": "R-3m", "share_of_atoms": 0.5, "formation_energy_eV_per_atom": -1.06, "structure_is_from": "the Materials Project"}, {"formula": "TlCdCl3", "space_group": "Pnma", "share_of_atoms": 0.208, "formation_energy_eV_per_atom": -1.313, "structure_is_from": "the Materials Project"}, {"formula": "TlCl3", "space_group": "C2/m", "share_of_atoms": 0.167, "formation_energy_eV_per_atom": -0.855, "structure_is_from": "the Materials Project"}, {"formula": "CdCl2", "space_group": "R-3m", "share_of_atoms": 0.125, "formation_energy_eV_per_atom": -1.354, "structure_is_from": "the Materials Project"}], "energy_above_that_mixture_meV_per_atom": 129}, "notes_on_the_results": {"notes": ["The crystal's relaxation began in space group R-3 with 12 atoms in the primitive cell, and didn't keep that symmetry.", "Through its 12 Cl, Tl shares edges with 6 Tl and 6 Co, and corners with 6 Cd. Through its 6 Cl, Cd shares corners with 6 Tl and 6 Co. Through its 4 Cl, Co shares edges with 3 Tl, and corners with 3 Cd.", "The magnetic order is undecided, since the lowest states are too close to rank with confidence.", "Occupations of the d shells' natural orbitals, out of 1 for each spin, with U = 2.3 eV on Co: Co, majority 1.00 × 4, 0.99 and minority 0.99, 0.80, 0.17, 0.15, 0.13.", "The electrons with a U may settle in several states, and this is the lowest that a search found in this cell.", "Spin–orbit coupling changes the gap by at most a third, and on average narrows the direct gaps by under a third of the least one, so the bands are taken not to be inverted by it."]}, "run_times": {"relaxation_and_ground_state": ["The learned potential PET-OMat, first guess at the structure, which DFT may not use (12 atoms): 7 s on 4 vCPUs (AMD EPYC).", "Our DFT code, r²SCAN+U+rVV10 single point (12 atoms, 32 k-points, spin-polarised): 1.8 min on 4 vCPUs (Intel Xeon).", "Our DFT code, r²SCAN+U+rVV10 search for the lowest filling of the orbitals, 3 runs (spin-polarised, light settings): from 1.9 min (24 atoms, 6 k-points) to 9.3 min (12 atoms, 16 k-points) on 4 vCPUs (Intel Xeon), summing to 18 min.", "Our DFT code, r²SCAN+U+rVV10 single point, 3 runs (12 atoms, 32 k-points, spin-polarised): 47 s to 2.0 min each on 4 vCPUs (Intel Xeon), summing to 4.4 min.", "Our DFT code, r²SCAN+U+rVV10 single point, 31 runs: from 8 s (12 atoms, 32 k-points, spin-polarised) to 87 s (24 atoms, 54 k-points, spin-polarised, light settings) on 16 vCPUs (Intel Xeon), summing to 18 min.", "Our DFT code, r²SCAN+U+rVV10 relaxation, 7 runs (spin-polarised): from 94 s (12 atoms, 320 k-points, 2 steps) to 5.4 min (24 atoms, 240 k-points, 5 steps) on 16 vCPUs (Intel Xeon), summing to 22 min.", "Our DFT code, r²SCAN+U+rVV10 single point with band energies, 4 runs (24 atoms, spin-polarised): from 63 s (60 k-points, bands at 12 k-points) to 4.2 min (240 k-points, bands at 239 k-points) on 16 vCPUs (Intel Xeon), summing to 10 min.", "Our DFT code, r²SCAN+U+rVV10+SOC single point with band energies, 2 runs (24 atoms, 60 k-points): 3.3 min (with a search for the band edges over many further k-points) and 3.4 min (bands at 12 k-points) on 16 vCPUs (Intel Xeon).", "Together these used 17 vCPU-hours."]}}